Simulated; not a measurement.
{"formula": "La4GeTe2Se", "space_group": "P2/m", "property": "optical response and colour of a metal", "method": {"name": "r²SCAN+rVV10", "program": "dft", "known_error": "In our tests on 21 metals, its reflectance near 633 nm missed the measured one by 4 percentage points in the median, but by 19 to 28 in copper, TiN and AuAl₂, and in an earlier test by 38 in VN."}, "notes": ["The spectrum is that of independent particles, without local fields or spin–orbit coupling. The free electrons' damping isn't calculated, but taken as 0.1 eV. The transitions between bands are smeared by 0.1 eV, and their lifetimes, which would smooth peaks and dips, are left out.", "A reflectance is a flat surface's at normal incidence, and the colour is that of its mirror reflection in daylight. They and ε are means over polarisations. The film is free-standing and has that mean ε, and the sunlight is AM1.5G. The sphere is far smaller than the wavelength, and a value for a range is a mean over photon energy.", "r²SCAN+rVV10 misplaces the f levels of La, so the transitions from or to them are unreliable.", "The lowest plasmon is taken as the first energy at which ε₁ rises through zero with an ε₂ under 2, or under 5 if that zero is sharp. The strongest peak of energy loss can lie far higher."], "structure": {"cell": {"a": 7.679, "b": 4.443, "c": 7.854, "beta": 109.14}, "sites": [["La", "2m", 0.2518, 0, 0.7737], ["La", "2n", 0.237, 0.5, 0.2256], ["Ge", "1a", 0, 0, 0], ["Te", "1f", 0, 0.5, 0.5], ["Te", "1g", 0.5, 0, 0.5], ["Se", "1e", 0.5, 0.5, 0]], "relaxed_in": "r²SCAN+rVV10", "starting_structure": "a calculated one from the Alexandria database"}, "values": {"unscreened_plasma_energy_of_free_electrons_eV": 3.24, "least_unscreened_plasma_energy_over_polarisations_eV": 2.91, "polarisation_of_plasmon_and_onset": "in the direction in which the crystal conducts best", "lowest_plasmon_eV": 1.22, "interband_onset_eV": null, "width_of_clear_window_above_plasmon_eV": 0.0, "reflectance_percent": {"450 nm": 27, "550 nm": 26, "633 nm": 27, "650 nm": 27}, "permittivity_at_633_nm": {"ε1": 4.5, "ε2": 6.1}, "interband_ε2": {"0.5 eV": 17, "0.75 eV": 7.8, "1 eV": 3.6, "1.25 eV": 3.0, "1.5 eV": 5.3, "2 eV": 5.9, "3 eV": 5.7, "5 eV": 9.3}, "colour_CIELAB": {"L*": 59, "a*": 0, "b*": -1, "C*": 1}, "sunlight_absorbed_by_an_opaque_piece_percent": 64, "daylight_through_a_10_nm_film_percent": 55, "width_of_hyperbolic_range_eV": 0.0, "absorption_of_a_small_sphere_in_water_um2_per_um3": {"400 to 700 nm": 14, "700 to 1350 nm": 14}, "mean_interband_ε2_from_800_to_2500_nm": 6.3}, "ground_state": {"method": "r²SCAN+rVV10", "program": "dft", "energy_above_hull_meV_per_atom": 1, "magnetic_order": "none"}, "notes_on_the_results": {"notes": ["The free electrons' plasma energy is 3.24 eV (3.5 at 4° from a, 3.3 along b and 2.9 nearly perpendicular to the ab plane). The plasmon is given for light polarised in the direction in which the crystal conducts best. With the transitions between bands, the lowest plasmon lies at 1.22 eV, where that polarisation's ε₁ rises through zero and ε₂, with the free electrons' part, is 2.5. With such a loss a zero counts only if its width is under a fifth of its energy, and this one's width is 0.18 eV, which depends on the assumed damping.", "Up to 8 eV, the mean ε₂ of the transitions between bands has a local peak of 9.5 at 4.6 eV. For light polarised in the direction in which the crystal conducts best, the ε₂ of the transitions between bands is already over 1 at 0.3 eV, the lowest energy that is looked at, so no onset is given. It is over 1 at the plasmon, so no clear window, in which it would stay under 1, opens there.", "Between 0.5 and 5 eV, a small sphere of it in water absorbs with its most prominent peak at 1.11 eV, where its cross-section for each volume is 33 μm² per μm³ and ε is −3.4 + 2.6i for the polarisation that absorbs most. The sphere's plasmon needs ε₁ near −3.5 and a small ε₂.", "From 5.85 eV to 6.29 eV, ε₁ is negative for one polarisation and positive for another, and that is the widest of several such stretches. But to count as hyperbolic it has to be larger in size than ε₂ in both, and no such range is 0.05 eV wide. Within that stretch it comes nearest at 6.11 eV, where ε is −0.69 + 7.2i perpendicular to the bc plane and 0.71 + 7.4i along c."]}, "run_times": {"this_property": ["r²SCAN+rVV10 single point with independent-particle optics (8 atoms, 240 k-points, 120-point k-mesh for the optics, 171 bands, k·p interpolation between the k-points): 47 s on 16 vCPUs (AMD EPYC)."]}}